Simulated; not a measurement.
{"series": "A free film of a compound in the phase tetragonal (P4₂/nmc) with (101) faces, 5 layers of cations thick, at its crystal's own lattice, with 2 × (O replaced by NH) on each face of the cell", "what_changes": "the compound", "about": "These values are gathered from the members' own records, and the series may have further members that aren't given here. A pair of members is compared in the methods that have both. The methods disagree on it if two put it in opposite orders, each by more than any stated margin, and it's otherwise too close to tell if one is within that margin. Signs are counted likewise. A percentage is null where the mean size is within the margin. Agreement between methods doesn't show that they're right.", "quantities": [{"quantity": "the mean surface energy of its two faces, against free NH3 and H2O at 0 K, in J/m²", "methods_and_checks": ["Single points, in VASP unless another code is named, on r²SCAN+rVV10 structures that the learned potential PET-MAD searched, at 0 K with static nuclei. One-shot HSE06 is HSE06's energy and levels on r²SCAN+rVV10's orbitals, without self-consistency. It hasn't been checked against measurements. A search with twice the effort, from another seed, found a lower form, by over 0.02 J/m², in 3 of 34 films with an ending or moved ions that keep their phase. The largest gain was 0.09 J/m², or 8% of their mean surface energy. The records give the forms so found, but a film with no such start may have missed as much."], "members": [{"member": "HfO2", "note": "A film that we count as having left this phase is 0.08 J/m² lower in r²SCAN+rVV10. The bare film that its change counts from is only metastable, 0.09 J/m² over one that has left the phase, in r²SCAN+rVV10.", "r²SCAN+rVV10": 2.244, "r²SCAN": 2.025, "PBEsol": 1.883, "LDA": 2.123, "one-shot HSE06": 1.848}, {"member": "ZrO2", "r²SCAN+rVV10": 2.182, "r²SCAN": 1.981, "PBEsol": 1.872, "LDA": 2.096, "one-shot HSE06": 1.848}, {"member": "Hf0.5Zr0.5O2", "note": "A film that we count as having left this phase is 0.03 J/m² lower in r²SCAN+rVV10. The bare film that its change counts from is only metastable, 0.03 J/m² over one that has left the phase, in r²SCAN+rVV10.", "r²SCAN+rVV10": 2.212, "r²SCAN": 2.002, "PBEsol": 1.878, "LDA": 2.108, "one-shot HSE06": 1.846}], "agreement": {"margin": 0.02, "all methods": {"on_each_member's_sign": {"agree": 3, "disagree": 0}, "on_each_pair's_order": {"agree": 0, "disagree": 0, "too_close_to_tell": 3}}, "r²SCAN against r²SCAN+rVV10": {"on_each_member's_sign": {"agree": 3, "disagree": 0}, "on_each_pair's_order": {"agree": 3, "disagree": 0}, "mean_difference": -0.21, "mean_absolute_difference_as_percent_of_the_mean_size": 9.5, "mean_absolute_difference_in_changes_between_members_as_percent_of_their_mean_size": 29.0}, "PBEsol against r²SCAN+rVV10": {"on_each_member's_sign": {"agree": 3, "disagree": 0}, "on_each_pair's_order": {"agree": 0, "disagree": 0, "too_close_to_tell": 3}, "mean_difference": -0.335, "mean_absolute_difference_as_percent_of_the_mean_size": 15.1, "mean_absolute_difference_in_changes_between_members_as_percent_of_their_mean_size": 82.3}, "LDA against r²SCAN+rVV10": {"on_each_member's_sign": {"agree": 3, "disagree": 0}, "on_each_pair's_order": {"agree": 1, "disagree": 0, "too_close_to_tell": 2}, "mean_difference": -0.104, "mean_absolute_difference_as_percent_of_the_mean_size": 4.7, "mean_absolute_difference_in_changes_between_members_as_percent_of_their_mean_size": 56.5}, "one-shot HSE06 against r²SCAN+rVV10": {"on_each_member's_sign": {"agree": 3, "disagree": 0}, "on_each_pair's_order": {"agree": 0, "disagree": 0, "too_close_to_tell": 3}, "mean_difference": -0.365, "mean_absolute_difference_as_percent_of_the_mean_size": 16.5, "mean_absolute_difference_in_changes_between_members_as_percent_of_their_mean_size": 100.0}}}, {"quantity": "the film's energy over the compound's usual crystal, against free NH3 and H2O at 0 K, in meV per cation", "methods_and_checks": ["Single points, in VASP unless another code is named, on r²SCAN+rVV10 structures that the learned potential PET-MAD searched, at 0 K with static nuclei. One-shot HSE06 is HSE06's energy and levels on r²SCAN+rVV10's orbitals, without self-consistency. It hasn't been checked against measurements. A search with twice the effort, from another seed, found a lower form, by over 0.02 J/m², in 3 of 34 films with an ending or moved ions that keep their phase. The largest gain was 0.09 J/m², or 8% of their mean surface energy. The records give the forms so found, but a film with no such start may have missed as much."], "members": [{"member": "HfO2", "note": "A film that we count as having left this phase is 0.08 J/m² lower in r²SCAN+rVV10. The bare film that its change counts from is only metastable, 0.09 J/m² over one that has left the phase, in r²SCAN+rVV10.", "r²SCAN+rVV10": 753.9, "r²SCAN": 712.4, "PBEsol": 660.3, "LDA": 707.0, "one-shot HSE06": 671.2}, {"member": "ZrO2", "r²SCAN+rVV10": 680.0, "r²SCAN": 641.9, "PBEsol": 610.1, "LDA": 649.5, "one-shot HSE06": 621.2}, {"member": "Hf0.5Zr0.5O2", "note": "A film that we count as having left this phase is 0.03 J/m² lower in r²SCAN+rVV10. The bare film that its change counts from is only metastable, 0.03 J/m² over one that has left the phase, in r²SCAN+rVV10.", "r²SCAN+rVV10": 717.2, "r²SCAN": 677.5, "PBEsol": 635.2, "LDA": 677.8, "one-shot HSE06": 645.3}], "agreement": {"margin": 3.0, "all methods": {"on_each_member's_sign": {"agree": 3, "disagree": 0}, "on_each_pair's_order": {"agree": 3, "disagree": 0}}, "r²SCAN against r²SCAN+rVV10": {"on_each_member's_sign": {"agree": 3, "disagree": 0}, "on_each_pair's_order": {"agree": 3, "disagree": 0}, "mean_difference": -39.8, "mean_absolute_difference_as_percent_of_the_mean_size": 5.5, "mean_absolute_difference_in_changes_between_members_as_percent_of_their_mean_size": 4.6}, "PBEsol against r²SCAN+rVV10": {"on_each_member's_sign": {"agree": 3, "disagree": 0}, "on_each_pair's_order": {"agree": 3, "disagree": 0}, "mean_difference": -81.8, "mean_absolute_difference_as_percent_of_the_mean_size": 11.4, "mean_absolute_difference_in_changes_between_members_as_percent_of_their_mean_size": 32.1}, "LDA against r²SCAN+rVV10": {"on_each_member's_sign": {"agree": 3, "disagree": 0}, "on_each_pair's_order": {"agree": 3, "disagree": 0}, "mean_difference": -38.9, "mean_absolute_difference_as_percent_of_the_mean_size": 5.4, "mean_absolute_difference_in_changes_between_members_as_percent_of_their_mean_size": 22.2}, "one-shot HSE06 against r²SCAN+rVV10": {"on_each_member's_sign": {"agree": 3, "disagree": 0}, "on_each_pair's_order": {"agree": 3, "disagree": 0}, "mean_difference": -71.1, "mean_absolute_difference_as_percent_of_the_mean_size": 9.9, "mean_absolute_difference_in_changes_between_members_as_percent_of_their_mean_size": 32.3}}}, {"quantity": "the film's gap, in eV", "methods_and_checks": ["Single points, in VASP unless another code is named, on r²SCAN+rVV10 structures that the learned potential PET-MAD searched, at 0 K with static nuclei. One-shot HSE06 is HSE06's energy and levels on r²SCAN+rVV10's orbitals, without self-consistency. The crystals' ionisation energies in HSE06, one-shot or self-consistent, against 9 from photoemission on oxides and GaN: 7% off on average (our mark is 10%), and 3 are too large in size; the changes between them are 71% off (mark 50%), and 24 of 27 go the right way. This missed our marks. A search with twice the effort, from another seed, found a lower form, by over 0.02 J/m², in 3 of 34 films with an ending or moved ions that keep their phase. The largest gain was 0.09 J/m², or 8% of their mean surface energy. The records give the forms so found, but a film with no such start may have missed as much. With hydrogen on the faces, the levels depend on which of several nearly tied arrangements is lowest. In 33 of our first 94 watered films with several forms, those within 0.1 eV of each other differed by over 0.5 eV in the vacuum's step, and by up to 1.9 eV, or 30% of an ionisation energy. One-shot gaps are wider than self-consistent ones by 10% in TiO2, 32% in CeO2, and within 5% of them in our other compounds that had both."], "members": [{"member": "HfO2", "note": "A film that we count as having left this phase is 0.08 J/m² lower in r²SCAN+rVV10. The bare film that its change counts from is only metastable, 0.09 J/m² over one that has left the phase, in r²SCAN+rVV10.", "r²SCAN+rVV10": 4.06, "one-shot HSE06": 5.09}, {"member": "ZrO2", "r²SCAN+rVV10": 3.49, "one-shot HSE06": 4.55}, {"member": "Hf0.5Zr0.5O2", "note": "A film that we count as having left this phase is 0.03 J/m² lower in r²SCAN+rVV10. The bare film that its change counts from is only metastable, 0.03 J/m² over one that has left the phase, in r²SCAN+rVV10.", "r²SCAN+rVV10": 3.66, "one-shot HSE06": 4.75}], "agreement": {"margin": 0.05, "one-shot HSE06 against r²SCAN+rVV10": {"on_each_member's_sign": {"agree": 3, "disagree": 0}, "on_each_pair's_order": {"agree": 3, "disagree": 0}, "mean_difference": 1.06, "mean_absolute_difference_as_percent_of_the_mean_size": 28.4, "mean_absolute_difference_in_changes_between_members_as_percent_of_their_mean_size": 10.5}}}, {"quantity": "the crystal's ionisation energy through the film's faces, as their mean, in eV", "methods_and_checks": ["Single points, in VASP unless another code is named, on r²SCAN+rVV10 structures that the learned potential PET-MAD searched, at 0 K with static nuclei. One-shot HSE06 is HSE06's energy and levels on r²SCAN+rVV10's orbitals, without self-consistency. The crystals' ionisation energies in HSE06, one-shot or self-consistent, against 9 from photoemission on oxides and GaN: 7% off on average (our mark is 10%), and 3 are too large in size; the changes between them are 71% off (mark 50%), and 24 of 27 go the right way. This missed our marks. A search with twice the effort, from another seed, found a lower form, by over 0.02 J/m², in 3 of 34 films with an ending or moved ions that keep their phase. The largest gain was 0.09 J/m², or 8% of their mean surface energy. The records give the forms so found, but a film with no such start may have missed as much. With hydrogen on the faces, the levels depend on which of several nearly tied arrangements is lowest. In 33 of our first 94 watered films with several forms, those within 0.1 eV of each other differed by over 0.5 eV in the vacuum's step, and by up to 1.9 eV, or 30% of an ionisation energy. One-shot gaps are wider than self-consistent ones by 10% in TiO2, 32% in CeO2, and within 5% of them in our other compounds that had both."], "members": [{"member": "HfO2", "note": "A film that we count as having left this phase is 0.08 J/m² lower in r²SCAN+rVV10. The bare film that its change counts from is only metastable, 0.09 J/m² over one that has left the phase, in r²SCAN+rVV10.", "r²SCAN+rVV10": 6.7, "one-shot HSE06": 7.41}, {"member": "ZrO2", "r²SCAN+rVV10": 6.68, "one-shot HSE06": 7.4}, {"member": "Hf0.5Zr0.5O2", "note": "A film that we count as having left this phase is 0.03 J/m² lower in r²SCAN+rVV10. The bare film that its change counts from is only metastable, 0.03 J/m² over one that has left the phase, in r²SCAN+rVV10.", "r²SCAN+rVV10": 6.69, "one-shot HSE06": 7.39}], "agreement": {"margin": 0.05, "one-shot HSE06 against r²SCAN+rVV10": {"on_each_member's_sign": {"agree": 3, "disagree": 0}, "on_each_pair's_order": {"agree": 0, "disagree": 0, "too_close_to_tell": 3}, "mean_difference": 0.71, "mean_absolute_difference_as_percent_of_the_mean_size": 10.6, "mean_absolute_difference_in_changes_between_members_as_percent_of_their_mean_size": null}}}, {"quantity": "the energy of the change from the bare film, against free NH3 and H2O at 0 K, in eV for each (O replaced by NH)", "methods_and_checks": ["Single points, in VASP unless another code is named, on r²SCAN+rVV10 structures that the learned potential PET-MAD searched, at 0 K with static nuclei. One-shot HSE06 is HSE06's energy and levels on r²SCAN+rVV10's orbitals, without self-consistency. It hasn't been checked against measurements. A search with twice the effort, from another seed, found a lower form, by over 0.02 J/m², in 3 of 34 films with an ending or moved ions that keep their phase. The largest gain was 0.09 J/m², or 8% of their mean surface energy. The records give the forms so found, but a film with no such start may have missed as much."], "members": [{"member": "HfO2", "note": "A film that we count as having left this phase is 0.08 J/m² lower in r²SCAN+rVV10. The bare film that its change counts from is only metastable, 0.09 J/m² over one that has left the phase, in r²SCAN+rVV10.", "r²SCAN+rVV10": 0.959, "r²SCAN": 0.989, "PBEsol": 0.895, "LDA": 0.901, "one-shot HSE06": 0.901}, {"member": "ZrO2", "r²SCAN+rVV10": 1.022, "r²SCAN": 1.053, "PBEsol": 0.967, "LDA": 0.972, "one-shot HSE06": 0.977}, {"member": "Hf0.5Zr0.5O2", "note": "A film that we count as having left this phase is 0.03 J/m² lower in r²SCAN+rVV10. The bare film that its change counts from is only metastable, 0.03 J/m² over one that has left the phase, in r²SCAN+rVV10.", "r²SCAN+rVV10": 0.991, "r²SCAN": 1.022, "PBEsol": 0.931, "LDA": 0.934, "one-shot HSE06": 0.937}], "agreement": {"margin": 0.03, "all methods": {"on_each_member's_sign": {"agree": 3, "disagree": 0}, "on_each_pair's_order": {"agree": 3, "disagree": 0}}, "r²SCAN against r²SCAN+rVV10": {"on_each_member's_sign": {"agree": 3, "disagree": 0}, "on_each_pair's_order": {"agree": 3, "disagree": 0}, "mean_difference": 0.0307, "mean_absolute_difference_as_percent_of_the_mean_size": 3.1, "mean_absolute_difference_in_changes_between_members_as_percent_of_their_mean_size": 1.6}, "PBEsol against r²SCAN+rVV10": {"on_each_member's_sign": {"agree": 3, "disagree": 0}, "on_each_pair's_order": {"agree": 3, "disagree": 0}, "mean_difference": -0.0597, "mean_absolute_difference_as_percent_of_the_mean_size": 6.0, "mean_absolute_difference_in_changes_between_members_as_percent_of_their_mean_size": 14.3}, "LDA against r²SCAN+rVV10": {"on_each_member's_sign": {"agree": 3, "disagree": 0}, "on_each_pair's_order": {"agree": 3, "disagree": 0}, "mean_difference": -0.055, "mean_absolute_difference_as_percent_of_the_mean_size": 5.6, "mean_absolute_difference_in_changes_between_members_as_percent_of_their_mean_size": 12.7}, "one-shot HSE06 against r²SCAN+rVV10": {"on_each_member's_sign": {"agree": 3, "disagree": 0}, "on_each_pair's_order": {"agree": 3, "disagree": 0}, "mean_difference": -0.0523, "mean_absolute_difference_as_percent_of_the_mean_size": 5.3, "mean_absolute_difference_in_changes_between_members_as_percent_of_their_mean_size": 20.6}}}, {"quantity": "the mean surface stress, in N/m", "methods_and_checks": ["Single points, in VASP unless another code is named, on r²SCAN+rVV10 structures that the learned potential PET-MAD searched, at 0 K with static nuclei. One-shot HSE06 is HSE06's energy and levels on r²SCAN+rVV10's orbitals, without self-consistency. It hasn't been checked against measurements. A search with twice the effort, from another seed, found a lower form, by over 0.02 J/m², in 3 of 34 films with an ending or moved ions that keep their phase. The largest gain was 0.09 J/m², or 8% of their mean surface energy. The records give the forms so found, but a film with no such start may have missed as much."], "members": [{"member": "HfO2", "note": "A film that we count as having left this phase is 0.08 J/m² lower in r²SCAN+rVV10. The bare film that its change counts from is only metastable, 0.09 J/m² over one that has left the phase, in r²SCAN+rVV10.", "r²SCAN+rVV10": 5.61}, {"member": "ZrO2", "r²SCAN+rVV10": 4.91}, {"member": "Hf0.5Zr0.5O2", "note": "A film that we count as having left this phase is 0.03 J/m² lower in r²SCAN+rVV10. The bare film that its change counts from is only metastable, 0.03 J/m² over one that has left the phase, in r²SCAN+rVV10.", "r²SCAN+rVV10": 5.2}]}]}